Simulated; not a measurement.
{"series": "Ru(dmbd)(CO)3* → Ru(dmbd)(CO)2* + CO* (dmbd is 2,3-dimethylbutadiene, C6H10) on Ru(0001)", "what_changes": "the layer that covers the face", "about": "These values are gathered from the members' own records, and the series may have further members that aren't given here. A pair of members is compared in the methods that have both. The methods disagree on it if two put it in opposite orders, each by more than any stated margin, and it's otherwise too close to tell if one is within that margin. Signs are counted likewise. A percentage is null where the mean size is within the margin. Agreement between methods doesn't show that they're right.", "quantities": [{"quantity": "the top above the free molecule, in eV", "methods_and_checks": ["Plane-wave PAW DFT. rev-vdW-DF2 made the structures and vibrations, from starts that learned potentials proposed, and r²SCAN+rVV10, optB88-vdW and RPBE are single points on those structures. optB88-vdW is close kin to rev-vdW-DF2, so their agreement shows little. RPBE has no dispersion, so it binds large fragments too weakly, to the slab and to each other. A star marks what is adsorbed. Energies are electronic, with no zero-point energy unless they say so. PET-MAD ran with D3 dispersion. A covered cell keeps its whole layer, and no barrier to getting through that is counted. Against 15 barriers of small molecules on Ru, Rh, Ir and NiAl, derived from measurements (three are those of functionals that match molecular beams, one of them RPBE), the mean absolute error was 0.41 eV (46% of the mean size) in rev-vdW-DF2, 0.50 (55%) in r²SCAN+rVV10, 0.35 (39%) in optB88-vdW and 0.16 (18%) in RPBE. On average rev-vdW-DF2 put the 7 from the gas 0.56 eV (77%) too low, the 5 splittings on the surface 0.29 eV (31%) too low and the 3 recombinations 0.28 eV (22%) too high. In rev-vdW-DF2, 29 differences between them of over 0.2 eV (0.87 on average) were 58% off, and 86% had the right sign. So rev-vdW-DF2 missed our pass mark (0.2 eV and 25%, with differences under 50% off and 85% right in sign). RPBE met it. Trends between faces are barely tested. No measured case had a halogen, a precursor or a large ligand, or was on Mo or a silicide. That check is of clean faces. Among spectators only two values were checked, water's binding among O on Ru and CO's barrier to burning among O on Rh (with 0.44 of a layer, against the measured 0.5), and the mean absolute error was 0.18 eV (20% of the mean size) in rev-vdW-DF2, 0.33 (37%) in r²SCAN+rVV10, 0.18 (21%) in optB88-vdW and 0.27 (30%) in RPBE. These are too few for a pass."], "members": [{"member": "none", "rev-vdW-DF2": -3.56, "r²SCAN+rVV10": -4.22, "optB88-vdW": -3.36, "RPBE": -0.95}, {"member": "dmbd*, 1 in the cell, or 0.6 a nm² (dmbd is 2,3-dimethylbutadiene, C6H10)", "note": "Its own record lists doubts.", "rev-vdW-DF2": -3.56, "r²SCAN+rVV10": -4.2, "optB88-vdW": -3.41, "RPBE": -0.8}, {"member": "dmbd*, 2 in the cell, or 1.3 a nm² (dmbd is 2,3-dimethylbutadiene, C6H10)", "note": "The Ru–O distance is already 2.39 Å in the minimum before this saddle, which is past what counts as a bond. Its own record lists doubts.", "rev-vdW-DF2": -3.56, "r²SCAN+rVV10": -4.11, "optB88-vdW": -3.58, "RPBE": -0.57}, {"member": "CO*, 6 in the cell, or 3.8 a nm²", "note": "Its own record lists doubts.", "rev-vdW-DF2": -3.55, "r²SCAN+rVV10": -4.16, "optB88-vdW": -3.35, "RPBE": -0.42}, {"member": "NH*, 6 in the cell, or 3.8 a nm²", "note": "Its own record lists doubts.", "rev-vdW-DF2": -2.86, "r²SCAN+rVV10": -3.43, "optB88-vdW": -2.75, "RPBE": 0.11}, {"member": "O*, 8 in the cell, or 5.0 a nm²", "note": "Its own record lists doubts.", "rev-vdW-DF2": -2.93, "r²SCAN+rVV10": -3.42, "optB88-vdW": -2.71, "RPBE": -0.24}, {"member": "CO*, 12 in the cell, or 7.5 a nm²", "note": "Its own record lists doubts.", "rev-vdW-DF2": -3.11, "r²SCAN+rVV10": -3.72, "optB88-vdW": -2.94, "RPBE": 0.8}, {"member": "H*, 12 in the cell, or 7.5 a nm²", "note": "Its own record lists doubts.", "rev-vdW-DF2": -3.26, "r²SCAN+rVV10": -3.79, "optB88-vdW": -3.21, "RPBE": -0.54}, {"member": "NH*, 12 in the cell, or 7.5 a nm²", "note": "Its own record lists doubts. ", "rev-vdW-DF2": -2.82, "r²SCAN+rVV10": -3.47, "optB88-vdW": -2.59, "RPBE": 0.24}, {"member": "O*, 12 in the cell, or 7.5 a nm²", "note": "Its own record lists doubts.", "rev-vdW-DF2": -2.15, "r²SCAN+rVV10": -2.66, "optB88-vdW": -2.07, "RPBE": 0.82}, {"member": "H*, 16 in the cell, or 10.1 a nm²", "note": "Its own record lists doubts.", "rev-vdW-DF2": -2.96, "r²SCAN+rVV10": -3.54, "optB88-vdW": -2.87, "RPBE": -0.43}], "agreement": {"margin": 0.05, "all methods but RPBE": {"on_each_member's_sign": {"agree": 11, "disagree": 0}, "on_each_pair's_order": {"agree": 45, "disagree": 2, "too_close_to_tell": 8}}, "all methods": {"on_each_member's_sign": {"agree": 7, "disagree": 4}, "on_each_pair's_order": {"agree": 37, "disagree": 7, "too_close_to_tell": 11}}, "r²SCAN+rVV10 against rev-vdW-DF2": {"on_each_member's_sign": {"agree": 11, "disagree": 0}, "on_each_pair's_order": {"agree": 45, "disagree": 0, "too_close_to_tell": 10}, "mean_difference": -0.582, "mean_absolute_difference_as_percent_of_the_mean_size": 18.6, "mean_absolute_difference_in_changes_between_members_as_percent_of_their_mean_size": 13.9}, "optB88-vdW against rev-vdW-DF2": {"on_each_member's_sign": {"agree": 11, "disagree": 0}, "on_each_pair's_order": {"agree": 46, "disagree": 0, "too_close_to_tell": 9}, "mean_difference": 0.135, "mean_absolute_difference_as_percent_of_the_mean_size": 4.4, "mean_absolute_difference_in_changes_between_members_as_percent_of_their_mean_size": 18.8}, "RPBE against rev-vdW-DF2": {"on_each_member's_sign": {"agree": 7, "disagree": 4}, "on_each_pair's_order": {"agree": 39, "disagree": 5, "too_close_to_tell": 11}, "mean_difference": 2.94, "mean_absolute_difference_as_percent_of_the_mean_size": 94.2, "mean_absolute_difference_in_changes_between_members_as_percent_of_their_mean_size": 79.4}}}]}